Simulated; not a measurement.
{"formula": "Rb2HgTeO4", "space_group": "I-4", "property": "relaxed structure and formation energy", "method": {"name": "r²SCAN+rVV10", "program": "our DFT code"}, "notes": ["The values with spin–orbit coupling rest on a further run, with no atom moved. All the others leave it out. In our tests on six compounds, our DFT code and VASP differed by 0.01 eV per atom on average in the coupling's effect on the formation energy.", "The hull is built from a list of measured and predicted phases of these elements, in the same method. Most of those were relaxed by a learned potential and then loosely by DFT, which in a few left the potential's cell as it was.", "A label such as Rb1 counts that element's sites, in the structure's order.", "Our list of phases has no other structure of this formula, so none was compared.", "The gap in r²SCAN+rVV10 is typically 20 to 30% too narrow, by our tests."], "structure": {"cell": {"a": 7.31, "c": 7.339}, "sites": [["Rb", "2a", 0, 0, 0], ["Rb", "2c", 0, 0.5, 0.25], ["Hg", "2b", 0, 0, 0.5], ["Te", "2d", 0, 0.5, 0.75], ["O", "8g", 0.118, 0.3379, 0.8981]], "relaxed_in": "r²SCAN+rVV10", "before_relaxation": {"source": "a calculated one from the Alexandria database", "space_group": "I-4", "cell": {"a": 7.733, "c": 7.484}, "sites": [["Rb", "2a", 0, 0, 0], ["Rb", "2c", 0, 0.5, 0.25], ["Hg", "2b", 0, 0, 0.5], ["Te", "2d", 0, 0.5, 0.75], ["O", "8g", 0.0949, 0.3344, 0.8994]]}}, "values": {"formation_energy_eV_per_atom": -1.223, "energy_above_hull_meV_per_atom": 154, "cohesive_energy_eV_per_atom": 3.26, "band_gap_eV": 3.15, "gap_is_direct": false, "least_direct_gap_eV": 3.32, "density_g_per_cm3": 4.77, "volume_Å3_per_atom": 24.51, "magnetic_order": "none", "formation_energy_with_spin_orbit_eV_per_atom": -1.204, "band_gap_with_spin_orbit_eV": 3.13, "least_direct_gap_with_spin_orbit_eV": 3.31, "dimensions_of_bonding": 3, "is_polar": false, "nearest_neighbours_Å": {"Te–O": 1.82, "Rb–O": 2.72, "Hg–O": 3.12}, "neighbours": {"Rb1": "4 O at 2.72 Å and 2 Hg at 3.67 Å [RbO₄, with angles of 94 and 148°]", "Rb2": "4 O at 2.97 Å [RbO₄, with angles of 59 and 139°]", "Hg": "4 O at 3.12 Å and 2 Rb at 3.67 Å [HgO₄, with angles of 93 and 152°]", "Te": "4 O at 1.82 Å [TeO₄ tetrahedron]", "O": "1 Te at 1.82 Å, 2 Rb at 2.72 and 2.97 Å and 1 Hg at 3.12 Å"}, "lowest_mixture_of_other_formulas": [{"formula": "Rb2TeO4", "space_group": "P4_122", "share_of_atoms": 0.875, "formation_energy_eV_per_atom": -1.574, "structure_is_by_analogy": true}, {"formula": "Hg", "share_of_atoms": 0.125}], "energy_above_that_mixture_meV_per_atom": 154}, "notes_on_the_results": {"notes": ["DFT reaches this structure both by itself and after a learned potential has taken the relaxation's first steps. No distortion of lower symmetry was looked for, except any that an order of spins or orbitals brings, so the crystal may be unstable against one.", "Through its 4 O, Hg shares corners with 4 Te. Through its 4 O, Te shares corners with 4 Hg. That count leaves out Rb.", "The formation energy is relative to bcc Rb, solid Hg, trigonal Te and O₂ molecules.", "No moments survive from a start with parallel spins.", "The band gap is indirect, from the zone-boundary point k = (0, 0, 1) to the zone-boundary point k = (0.5, 0.5, 0). The least direct gap lies at the zone-boundary point k = (0.5, 0.5, 0). Here k is in the reciprocal axes of the conventional cell."], "on_the_method": {"known_error": "On compounds with a large volume per atom in our tests, it missed measured formation enthalpies by 0.06 eV per atom and volumes by 1.7% on average. Its competing phases and elements may have used any of our builds. Put on one zero, their energies agreed within 0.13 meV per atom in nine of ten, but about one magnetic run in fifty ended in another state."}}, "run_times": {"relaxation_and_ground_state": ["The learned potential PET-MAD, first guess at the structure, which DFT may not use (8 atoms): 13 s on 4 vCPUs (Intel Xeon).", "Our DFT code, r²SCAN+rVV10 single point, 4 runs (8 atoms): from 6 s (3×3×3 k-mesh) to 13 s (192 k-points) on 4 vCPUs (Intel Xeon), summing to 42 s.", "Our DFT code, r²SCAN+rVV10 relaxation, 2 runs (8 atoms): 13 s (3×3×3 k-mesh, 5 steps) and 20 s (4×4×4 k-mesh, 6 steps) on 4 vCPUs (Intel Xeon).", "Our DFT code, r²SCAN+rVV10 single point with band energies, 2 runs (8 atoms, 4×4×4 k-mesh): 12 s (bands at 8 k-points) and 14 s (bands at 42 k-points) on 4 vCPUs (Intel Xeon).", "Our DFT code, r²SCAN+rVV10+SOC single point with band energies (8 atoms, 3×3×3 k-mesh, bands at 10 k-points): 9 s on 16 vCPUs (Intel Xeon).", "Together these used 10 vCPU-minutes."]}}